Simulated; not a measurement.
{"formula": "InSn3I8", "space_group": "R-3m", "property": "Mössbauer parameters", "of": {"nucleus": "119Sn"}, "method": {"name": "r²SCAN+rVV10", "program": "dft", "known_error": "In our tests its isomer shifts missed 27 measured ones by 0.12 mm/s on average, and its splittings were typically a quarter off, and too large for tin(II)."}, "notes": ["The parameters are for atoms at rest. Velocities are for the γ ray of 23.87 keV. The splitting has the sign of eQVzz, for the excited level's tabulated quadrupole moment Q of −132 mb (Stone, IAEA, INDC(NDS)-0833, 2021).", "The hyperfine field rests on the calculated magnetic order, leaves out its orbital and dipolar parts, and isn't given as a value. At Sb in Pd₂MnSb it was 15% too large (Phys. Rev. C 13, OSTI 7362589).", "The isomer shift is against CaSnO₃ or SnO₂, from the density at the nucleus by a straight line that is fitted to the measured shifts of 27 sites. How well it ranks similar crystals hasn't been tested.", "Spin–orbit coupling is left out, which can move the gradients at and beside In, Sn and I. In our tests it moved some heavy elements' by next to nothing, and Bi's in Bi₂Se₃ by over half.", "The gradients are those of the magnetic state, whose order, uneven filling of the orbitals or slight distortion can give a site a gradient or an asymmetry that the structure's symmetry forbids.", "The remaining notes are on the crystal's structure and ground state.", "Without a U, r²SCAN+rVV10 can turn an insulating oxide or halide with moments into a metal.", "r²SCAN+rVV10 can give a metal moments that are too large, or that the real one lacks, and can choose the wrong order."], "structure": {"cell": {"a": 8.89, "c": 21.111}, "sites": [["In", "3a", 0, 0, 0], ["Sn", "9e", 0.5, 0, 0], ["I", "6c", 0, 0, 0.2449], ["I", "18h", 0.1644, 0.8356, 0.088]], "relaxed_in": "r²SCAN+rVV10", "starting_structure": "a calculated one from the Alexandria database"}, "values": {"sites": {"Sn": {"isomer_shift_mm_per_s": 4.05, "quadrupole_splitting_mm_per_s": -0.06, "Vzz_1e21_V_per_m2": 0.69, "asymmetry": 0.01, "contact_hyperfine_field_T": null}}}, "ground_state": {"method": "r²SCAN+rVV10", "program": "dft", "energy_above_hull_meV_per_atom": 34, "magnetic_order": "antiferromagnetic"}, "notes_on_the_results": {"notes": ["At Sn the calculation gives a contact hyperfine field of size 0.5 T.", "By Löwdin's projections, Sn's valence shell holds 1.98 s and 1.68 p electrons, of which the p orbital along the axis of Vzz holds 0.56 electrons, and the two across it 0.56 each on average. These counts move charge from anions to cations, so they compare only between sites with like neighbours, and to about 0.03 electron. In our tests an imbalance of under 0.2 electron followed the gradient poorly. In a few test crystals an s electron was worth about +3.6 mm/s of shift, and a p electron −0.4.", "The remaining notes are on the crystal's structure and ground state.", "The crystal's relaxation began in space group C2/m with 12 atoms in the primitive cell, and ended within 0.03 Å of the higher symmetry of space group R-3m.", "The ground state's Fermi level lies about 0.3 eV below a gap of about 1.2 eV, with 2 holes between them for every 24 atoms."]}, "run_times": {"this_property": ["r²SCAN+rVV10 single point with electric field gradients, 2 runs (24 atoms, spin-polarised): 1.9 min (96 k-points) and 6.4 min (196 k-points) on 16 vCPUs.", "r²SCAN+rVV10 single point (24 atoms, 108 k-points, spin-polarised): 9.0 min on 16 vCPUs (Intel Xeon).", "Together these used 4.6 vCPU-hours."]}}